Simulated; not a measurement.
{"formula": "Tm5Si2Sb2", "space_group": "Cmce", "property": "plasma frequency and Fermi velocity", "method": {"name": "r²SCAN", "program": "Our DFT code and BoltzTraP2 26.3.1", "known_error": "In our tests on 28 metals, its plasma frequencies missed the measured ones by 13% in the median and were mostly too high, most of all in the magnets Fe and FeSn, at 1.7 and 2.6 times the measured."}, "notes": ["BoltzTraP2 interpolated the bands from 620 irreducible k-points. The sums over the Fermi surface are at 300 K, without spin–orbit coupling. The plasma frequency is Drude's, unscreened. All electrons are taken to have one mean free path λ, which isn't calculated. Correlations that make electrons heavier are left out.", "The remaining notes are on the crystal's structure and ground state.", "Tm is calculated as trivalent, with its 4f electrons held in the core, so their moment and levels are left out. Its PAW file is pslibrary's, regenerated with an added f projector that was set by agreement with VASP.", "The ground state's values with spin–orbit coupling are our DFT code's without it, plus the changes that VASP finds in r²SCAN, since our DFT code can't add it with our PAW files that hold 4f electrons in the core."], "structure": {"cell": {"a": 14.833, "b": 7.727, "c": 7.749}, "sites": [["Tm", "4a", 0, 0, 0], ["Tm", "16g", 0.1249, 0.1641, 0.336], ["Si", "8f", 0, 0.1349, 0.6338], ["Sb", "8d", 0.2051, 0, 0]], "relaxed_in": "r²SCAN", "starting_structure": "a measured one from the Crystallography Open Database"}, "values": {"plasma_frequency_eV": 2.08, "rms_fermi_velocity_1e5_m_per_s": 2.67, "resistivity_times_mean_free_path_1e-16_ohm_m2": 33.7, "lowest_plasma_frequency_eV": 1.37, "highest_plasma_frequency_eV": 2.4, "resistivity_times_mean_free_path_along_best_axis_1e-16_ohm_m2": 27.8, "resistivity_times_mean_free_path_along_worst_axis_1e-16_ohm_m2": 57.0}, "ground_state": {"method": "r²SCAN", "program": "our DFT code", "energy_above_hull_meV_per_atom": 0, "magnetic_order_without_4f_moments": "none"}, "notes_on_the_results": {"notes": ["The plasma frequency is 2.40 eV along b, 2.31 along c and 1.37 along a, with a root mean square of 2.08. On their own k-mesh, these sums have 0.57 states per eV and atom at the Fermi level.", "The resistivity times λ is 27.8 × 10⁻¹⁶ Ω m² along c, 28.2 along b and 57.0 along a, with a harmonic mean of 33.7."]}, "run_times": {"this_property": ["Our DFT code, r²SCAN single point with band energies, 7 runs (18 atoms, 5×5×5 k-mesh): from 19 s (bands at 39 k-points) to 73 s (bands at 620 k-points) on 16 vCPUs (AMD EPYC), summing to 4.9 min.", "BoltzTraP2, band interpolation and Boltzmann transport, 4 runs (18 atoms, 8 bands): from 2 s (39 irreducible k-points) to 4 s (620 irreducible k-points) on 4 vCPUs (Intel Xeon), summing to 10 s.", "Together these used 79 vCPU-minutes."]}}